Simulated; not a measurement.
{"formula": "NaAgO", "space_group": "I4/mmm", "property": "effective masses", "method": {"name": "r²SCAN without spin–orbit coupling or phonons, as the bare bands' conductivity masses, averaged over each edge's carriers at 300 K", "program": "The DFT code and BoltzTraP2 26.3.1", "known_error": "We have no test on bands as narrow as its holes', whose masses depend strongly on the functional, and whose real carriers often hop as small polarons, while in our tests the electrons' masses of 12 semiconductors were 8% off HSE06's."}, "notes": ["A carrier's mass is the harmonic mean over directions.", "The distance to the next band is the least at one k-point, among the states within 0.1 eV of the edge.", "A density-of-states mass gives the effective density of states at 300 K, and can lie under the conductivity mass where a band isn't parabolic.", "Coordinates of k are in the reciprocal axes of the conventional cell.", "The remaining notes are on the crystal's structure and ground state.", "r²SCAN puts Cu's and Ag's filled d levels too high, so such a compound's gap is typically 0.8 to 1.5 eV too narrow, and can close."], "values": {"electron_mass_mₑ": 0.61, "electron_masses_by_direction_mₑ": {"in the ab plane": 0.48, "along c": 1.4}, "electron_density_of_states_mass_mₑ": 0.66, "effective_density_of_conduction_states_at_300_K_per_cm3": 1.4e+19, "conduction_bottom_at": "Γ", "distance_to_the_next_conduction_band_eV": 1.4, "hole_mass_mₑ": 4.6, "hole_masses_by_direction_mₑ": {"in the ab plane": 7.6, "along c": 2.6}, "hole_density_of_states_mass_mₑ": 4.1, "effective_density_of_valence_states_at_300_K_per_cm3": 2.1e+20, "valence_top_at": "zone-boundary point k = (1, 0, 0)", "distance_to_the_next_valence_band_eV": 0.17}, "structure": {"cell": {"a": 9.426, "c": 4.6}, "sites": [["Na", "8i", 0.3405, 0, 0], ["Ag", "8h", 0.3421, 0.3421, 0], ["O", "8j", 0.1903, 0.5, 0]], "relaxed_in": "r²SCAN", "starting_structure": "a measured one from the Crystallography Open Database"}, "ground_state": {"method": "r²SCAN", "program": "dft", "energy_above_hull_meV_per_atom": 0, "magnetic_order": "none"}, "run_times": {"this_property": ["r²SCAN single point with band energies, 2 runs (12 atoms, 45 k-points): 8 s (bands at 42 k-points) and 18 s (bands at 76 k-points) on 4 vCPUs (AMD EPYC).", "r²SCAN single point with band energies, 3 runs (12 atoms, 45 k-points): from 10 s (bands at 181 k-points) to 10 s (bands at 320 k-points) on 16 vCPUs (AMD EPYC), summing to 30 s.", "BoltzTraP2, band interpolation and Boltzmann transport (12 atoms, 3 bands, 259 irreducible k-points): 3 s on 4 vCPUs (AMD EPYC).", "Together these used 9.9 vCPU-minutes."]}}